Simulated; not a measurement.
{"fragment": "C6H6", "formula": "C6H6", "covered_by": "O*, 9 in the cell, or 8.0 a nm²", "abbreviations": {"C6H6": "benzene, C6H6"}, "face": "Mo(110)", "about": "Part of a network of reactions for the thermal atomic layer deposition of Mo on itself. The slab was cut from the crystal at rev-vdW-DF2's lattice (a = 3.149 Å), and is 6.7 Å thick, with its lowest 50% of atoms held. In rev-vdW-DF2's tests of this slab with Cl, CO and an adatom, a finer k-mesh than the energies' moved an energy of adsorption by up to 0.03 eV (1.5%), a wider cell (where the site was the same) by 0.02 eV (0.8%), and more held layers by 0.02 eV (0.9%), where the percentages are of those energies' mean size. ", "method": "Plane-wave PAW DFT in our DFT code. rev-vdW-DF2 made the structures and vibrations, from starts that learned potentials proposed, and r²SCAN+rVV10, optB88-vdW and RPBE are single points on those structures. optB88-vdW is close kin to rev-vdW-DF2, so their agreement shows little. RPBE has no dispersion, so it binds large fragments too weakly, to the slab and to each other. A star marks what is adsorbed. Energies are electronic, with no zero-point energy unless they say so. PET-MAD ran with D3 dispersion. The slab is Mo64, with its lowest 32 atoms held, in a cell of 1.12 nm² by 22.5 Å, with a dipole correction. Its k-mesh is 2×2 shifted for structures and 3×3 for energies, which are extrapolated from a Gaussian smearing of 0.2 eV. Each energy had a search for lower electronic states. rev-vdW-DF2's also tested for a magnet, and the other methods have spin only where it found one. In a bond or a structure the slab's atoms are marked (s) and the layer's (l), and z is from the slab's highest atom under the layer alone. Atoms count as bonded within 1.22 times the sum of their covalent radii plus 0.1 Å, and hollows of different stacking aren't told apart. Wavenumbers are with the slab held still, so by the reduced mass the stretch of a bond to one of its atoms is too low, by up to about half where that atom is much the lighter. The layer is held still too, so the stretch of a heavy atom's bond to one of its light atoms can be several times too low. The layer's copies are spectators, and whatever the equation names is added to them. Every structure has that same count, which stay whole on the slab but are arranged anew, and its energy is taken against the layer alone, as its own search arranged it, which needn't be the lowest way. What is added can squeeze the spectators into the rest of a small cell, which can cost more than on a wide face at this coverage. Only a metal atom that is added, bare or in a complex, may bond to spectators, and not if one of its ligands is their like. Any other bond to one counts as another species, and so as another step. Whether such a layer would form, or last at a process's temperature, isn't tested here.", "the_layer_alone_in_rev-vdW-DF2": {"copies_by_their_bonds": {"O to 3 Mo": 9}}, "known_errors": ["Against 9 binding energies of H, O and small molecules on Ru, Rh and Ir, derived from measurements, the mean absolute error was 0.33 eV (29% of the mean size) in rev-vdW-DF2, 0.49 (43%) in r²SCAN+rVV10, 0.33 (29%) in optB88-vdW and 0.29 (25%) in RPBE. In rev-vdW-DF2, all of them were too strong. RPBE's error is mostly that of NH₃ and two alkanes, which it binds too weakly or not at all. In rev-vdW-DF2, 7 differences between them of over 0.2 eV (0.61 on average) were 25% off, and 100% had the right sign. So rev-vdW-DF2 missed our pass mark (0.2 eV and 25%, with differences under 50% off and 85% right in sign). Trends between faces are barely tested. No measured case had a halogen, a precursor or a large ligand, or was on Mo or a compound.", "That check is of clean faces. Among spectators only two values were checked, water's binding among O on Ru and CO's barrier to burning among O on Rh (with 0.44 of a layer, against the measured 0.5), and the mean absolute error was 0.18 eV (20% of the mean size) in rev-vdW-DF2, 0.33 (37%) in r²SCAN+rVV10, 0.18 (21%) in optB88-vdW and 0.27 (30%) in RPBE. These are too few for a pass.", "A lower arrangement may exist. A fragment that is no step's reactant has seldom had such a start.", "Of 161 random states and tops on covered faces, a search twice as long from another seed found one lower by over 0.1 eV for 29 (18%), by 1.12 eV at most, and only a higher one for 25. It found one for 1 of the 2 that had none.", "In 14 random cases with no spin in the narrower cells, VASP's r²SCAN+rVV10 gave the saddles' heights over their two ends within 0.008 eV of this program's on average (1.0% of their mean size), and 0.04 eV at worst."], "search": "The learned potential PET-MAD relaxed 72 starts, and then 32 changes to the lowest. Some were set aside, as it broke up (1 start). Another learned potential relaxed the lowest again. DFT relaxed 5 of the proposed structures.", "reaction": "C6H6(g) → C6H6*", "its_energy_eV": {"covered": {"rev-vdW-DF2": -1.78, "r²SCAN+rVV10": -1.97, "optB88-vdW": -1.55, "RPBE": 0.04, "range": "2.01 eV, 151% of their mean size (0.42 eV without RPBE)", "signs": "differ, but only by RPBE's"}, "clean": {"rev-vdW-DF2": -2.52, "r²SCAN+rVV10": -2.8, "optB88-vdW": -2.33, "RPBE": -0.94}}, "rise_from_the_clean_face_eV": {"rev-vdW-DF2": 0.74, "r²SCAN+rVV10": 0.83, "optB88-vdW": 0.78, "RPBE": 0.98, "range": "0.24 eV, 29% of their mean size (0.09 eV without RPBE)", "signs": "agree"}, "in_rev-vdW-DF2": {"bonded": "C to 1 Mo (×4); C to 2 Mo (×2)", "bonded_on_the_clean_face": "C to 2 Mo (×2); C to 1 Mo (×3); C to 3 Mo", "bonds_to_the_slab_Å": {"C1–Mo(s)": [2.62], "C3–Mo(s)": [2.23], "C5–Mo(s)": [2.6, 2.69], "C7–Mo(s)": [2.3], "C9–Mo(s)": [2.47, 2.54], "C11–Mo(s)": [2.24]}, "own_bonds_Å": {"C1–C3": 1.45, "C3–C5": 1.45, "C5–C7": 1.42, "C7–C9": 1.47, "C1–C11": 1.42, "C9–C11": 1.45}, "bader_charge_e": -0.64, "bader_charges_e": {"C1": -0.15, "C3": -0.2, "C5": -0.14, "C7": -0.16, "C9": -0.24, "C11": -0.17}, "work_function_eV": {"the_layer_alone": 5.43, "with_it": 4.88}, "wavenumbers_cm-1": "93 121 160 239 245 259 450 477 533 555 612 712 716 737 838 860 893 905 928 950 998 1074 1103 1118 1262 1312 1351 1369 1376 1430 2948 3048 3066 3072 3082 3086", "to_the_nearest_spectators_Å": ["H2–O(l) 2.40", "H6–O(l) 2.71", "C9–O(l) 2.83"], "structure_Å": "C1 0.00 0.00 2.05; H2 -0.03 -1.05 2.35; C3 1.30 0.65 2.07; H4 2.14 0.10 2.50; C5 1.34 2.10 2.09; H6 2.27 2.57 2.42; C7 0.15 2.87 2.06; H8 0.15 3.88 2.48; C9 -1.13 2.18 1.88; H10 -2.02 2.74 2.22; C11 -1.21 0.75 2.10; H12 -2.10 0.30 2.53; Mo(s) -1.31 0.64 -0.13; Mo(s) 1.45 0.61 -0.15; Mo(s) 0.60 3.15 -0.18; Mo(s) -2.17 3.17 -0.13; O(l) 0.83 -2.85 1.02; O(l) 4.57 2.34 1.01; O(l) -1.76 4.82 1.03"}, "run_times": ["a search for a fragment's layers with the learned potential PET-MAD (89 atoms): 1,288 s on 16 vCPUs (AMD EPYC).", "anneals by molecular dynamics, and relaxations with a learned potential, and not DFT (73 atoms): 126 s on one shared H100.", "relaxations with a learned potential, and not DFT, 2 runs (73 to 85 atoms): 1 to 2 s each on one shared H100.", "rev-vdW-DF2 relaxation of a slab in our DFT code, 10 runs (73 to 85 atoms): 36 to 267 s each on 16 vCPUs (AMD EPYC, Intel Xeon).", "rev-vdW-DF2 single point on a slab in our DFT code, with a search for lower electronic states, 4 runs (73 to 85 atoms): 18 to 345 s each on 16 vCPUs (AMD EPYC).", "a search for a fragment's poses with the learned potential PET-MAD (76 atoms): 337 s on 16 vCPUs (AMD EPYC).", "a search for a fragment's poses among spectators with the learned potential PET-MAD (85 atoms): 415 s on 16 vCPUs (Intel Xeon).", "r²SCAN+rVV10 single point on a slab in our DFT code, with a search for lower electronic states, 2 runs (73 to 85 atoms): 95 to 191 s each on 16 vCPUs (AMD EPYC).", "optB88-vdW single point on a slab in our DFT code, with a search for lower electronic states, 2 runs (73 to 85 atoms): 36 to 104 s each on 16 vCPUs (AMD EPYC, Intel Xeon).", "RPBE single point on a slab in our DFT code, with a search for lower electronic states, 2 runs (73 to 85 atoms): 32 to 57 s each on 16 vCPUs (AMD EPYC).", "rev-vdW-DF2 force constants of an adsorbate by finite differences in our DFT code, 2 runs (85 atoms): 598 to 674 s each on 16 vCPUs (AMD EPYC)."]}